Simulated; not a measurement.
{"formula": "BaZnP14", "space_group": "Pnma", "property": "refractive index and optical absorption", "method": {"name": "r²SCAN by independent particles, moved to HSE06's gap, without excitons, local fields, phonons or spin–orbit coupling", "program": "dft", "known_error": "In our tests on 54 crystals with direct gaps over 1.2 eV, it missed the refractive index measured below the gap by 3% on average, while Abbe numbers were about a quarter too high, and absorption near the edge was often only half the measured."}, "notes": ["The onsets share the error of HSE06's gap. In our tests on 150 semiconductors to which it gave 1 to 4 eV, HSE06 missed the measured gap by 0.3 eV on average, and was up to about 1 eV too narrow in ionic ones.", "Coordinates of k are in the reciprocal axes of the conventional cell.", "The remaining notes are on the crystal's structure and ground state.", "The gap in r²SCAN is typically 20 to 30% too narrow, by our tests."], "caution": "Some of these results are doubtful; see the notes after them.", "values": {"refractive_index_at_long_wavelengths": 3.04, "electronic_permittivity": 9.24, "refractive_index_at_589_nm": 3.52, "refractive_index_at_589_nm_by_polarisation": {"along a": 3.39, "along b": 3.6, "along c": 3.56}, "birefringence_at_long_wavelengths": 0.161, "birefringence_at_589_nm": 0.216, "abbe_number": null, "onset_of_direct_absorption_at_1_per_μm_eV": 1.95, "onset_above_band_gap_eV": 0.14, "onset_of_direct_absorption_at_10_per_μm_eV": 2.5, "direct_absorption_at_589_nm_per_μm": 1.9, "efficiency_of_an_ideal_solar_cell_0.5_μm_thick_by_direct_absorption_percent": 21.1}, "structure": {"cell": {"a": 12.917, "b": 9.882, "c": 10.828}, "sites": [["Ba", "4c", 0.206, 0.25, 0.056], ["Zn", "4c", 0.3248, 0.25, 0.4938], ["P", "4c", 0.0636, 0.25, 0.7225], ["P", "4c", 0.1797, 0.25, 0.3519], ["P", "4c", 0.4218, 0.25, 0.8932], ["P", "4c", 0.4707, 0.25, 0.3487], ["P", "8d", 0.033, 0.0782, 0.8493], ["P", "8d", 0.0651, 0.5873, 0.7158], ["P", "8d", 0.0786, 0.0804, 0.4111], ["P", "8d", 0.1344, 0.5593, 0.1259], ["P", "8d", 0.1719, 0.5802, 0.3211]], "relaxed_in": "r²SCAN", "starting_structure": "a guess, made by putting other elements into another crystal's structure, and relaxing or resizing it with learned potentials"}, "ground_state": {"method": "r²SCAN", "program": "dft", "energy_above_hull_meV_per_atom": 0, "magnetic_order": "none"}, "notes_on_the_results": {"notes": ["Every transition is moved up by 0.47 eV, which makes the least direct gap 1.91 eV, as in HSE06. The band gap in HSE06 is 1.80 eV, and without phonons nothing is absorbed between the two. The calculated cell is nearly 3 copies of a smaller one, whose bands it folds together, so the least direct gap here may be an indirect gap of that smaller cell.", "The transition across r²SCAN's least direct gap, at a point near k = (0.21, 0, 0.21) in this cell's folded zone, is forbidden or nearly so: its Kane energy 2|p|²/m is under 0.01 eV. The first transition at that point whose mean Kane energy is 1 eV or more lies 1.12 eV higher.", "Some polarisation reaches 1 per μm at 1.92 eV, and at 2.13 eV all of them do, a spread of 0.20 eV. By axis, it is first reached at 2.00 eV along a, 2.13 eV along b and 1.92 eV along c.", "Up to 9 eV, the mean ε₂, smoothed by 0.1 eV, has a peak of 17 at 5.5 eV.", "Light of 589 nm lies above the direct gap, so the index there is the real part of a complex one, which we haven't tested and which can change fast with the wavelength. The mean index rises by 0.3613 from 656 to 486 nm, for an Abbe number of 7.0, which doesn't count, since the crystal absorbs at or near those wavelengths.", "Sunlight (AM1.5G) offers 19.6 mA/cm² above the band gap of 1.80 eV, of which a film 500 nm thick on a mirror, with no reflection at its front, absorbs 15.3 by direct transitions. With only the radiative loss of a perfect absorber with that gap, a film's efficiency would be 21.1%."]}, "run_times": {"this_property": ["HSE06 single point with band energies (64 atoms, 4 k-points, bands at 9 k-points): 69 s on 32 vCPUs (Intel Xeon).", "r²SCAN single point with independent-particle optics (64 atoms, 3×3×3 k-mesh, 462 bands, k·p interpolation between the k-points): 90 s on 16 vCPUs (AMD EPYC).", "r²SCAN single point with independent-particle optics (64 atoms, 3×3×3 k-mesh, 1 k-point for the optics, 110 empty bands): 50 s on 16 vCPUs (AMD EPYC).", "Together these used 74 vCPU-minutes."]}}